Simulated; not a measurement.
{"formula": "TaTe4I", "space_group": "P-1", "property": "point defect", "of": {"defect": "I vacancy"}, "method": {"name": "r²SCAN+rVV10 supercell at one k-point, searched from several starting structures in PBEsol, corrected for its size, and set against HSE06's band edges", "program": "VASP 6.6.1, with our DFT code for the band edges and the permittivity, and pydefect 0.10.1 for the correction", "known_error": "Seven anion vacancies' levels were 0.6 eV from measured ones on average; formation energies were 0.5 eV off for Schottky and Frenkel pairs, nearly all in halides, and a like calculation of neutral oxygen vacancies was 0.8 eV off."}, "notes": ["Only the nearest neighbours are listed, so longer bonds may be left out."], "caution": "Some of these results are doubtful; see the notes after them.", "values": {"host_band_gap_eV": 0.68, "stable_charges": [1, 0], "transition_levels": [{"charges": "+1/0", "above_valence_band_eV": 0.66, "below_conduction_band_eV": 0.02, "kind": "shallow donor"}], "formation_energy_with_fermi_level_at_valence_band_top_eV": {"+3": 0.36, "+1": 0.0, "0": 0.67}, "formation_energy_with_fermi_level_in_mid_gap_eV": 0.34, "growth_for_these_energies": {"chemical_potentials_from_elements_at_0_K_eV": {"I": -0.42}, "in_equilibrium_with": ["solid TaTe₄ from the Materials Project"]}}, "structure": {"cell": {"a": 6.729, "b": 7.918, "c": 8.568, "alpha": 112.53, "beta": 102.53, "gamma": 101.03}, "sites": [["Ta", "2i", 0.2495, 0.0013, 0.4989], ["Te", "2i", 0.0315, 0.8773, 0.7069], ["Te", "2i", 0.1198, 0.3288, 0.6704], ["Te", "2i", 0.3836, 0.8568, 0.1916], ["Te", "2i", 0.4614, 0.7483, 0.5751], ["I", "2i", 0.2489, 0.4004, 0.0728]], "relaxed_in": "r²SCAN+rVV10", "starting_structure": "a calculated one from the Materials Project"}, "ground_state": {"method": "r²SCAN+rVV10", "program": "our DFT code", "energy_above_hull_meV_per_atom": 0, "magnetic_order": "none"}, "notes_on_the_results": {"notes": ["Charges from +3 to −1 were calculated, in a supercell of 48 atoms whose images lie 11.3 Å apart. There, at one mean-value k-point, away from Γ, VASP relaxed 15 defect structures with PBEsol, and then, with r²SCAN+rVV10, the best at each charge that the defect held. A relaxation stops, often at its first step in the second functional, once it is predicted to gain under 4 meV more in the first or 8 meV in the second, and that gain is counted. One that runs out of steps may have up to 50 meV left. The size correction (after Kumagai and Oba) uses a static permittivity of 10 to 39 by axis, from our DFT code's perturbation theory with r²SCAN. That functional gives this crystal a direct gap of only 0.50 eV, so the permittivity is a rough one, from a coarse k-mesh that avoids the points of high symmetry.", "Aligned by the mean electrostatic potential, HSE06's valence-band top lies 0.21 eV below r²SCAN+rVV10's, and its conduction-band bottom 0.03 eV above r²SCAN+rVV10's, whose gap is 0.44 eV with the supercell's settings. These values leave out spin–orbit coupling, which narrows the ground state's gap by 0.08 eV. Unless it is said below, a deep level stays put while those edges move, so its depth changes by that edge's shift.", "The level (+1/0) is shallow: no deeper state of its electron was found by a search that began in PBEsol, and a hydrogen-like model with a calculated band mass of 0.67 free-electron masses binds it by roughly 0.015 eV.", "At a charge of +1, its 2 nearest Te (at first 3.16 to 3.23 Å away) move about 0.25 Å outwards.", "At a charge of +3 it or the atoms near it can rearrange, but the best such structure that was found misses being stable by 0.36 eV where it comes nearest: one Te atom nearby moves 1.0 Å towards the site, and then has 2 Ta at 2.83 Å and 1 Te at 2.88 Å.", "By these energies the crystal can't form from I₂ at 1000 K and 1 bar (−1.06 eV for I), so the growth that needs the least of that gas is taken, whether or not it is the best.", "With the Fermi level at the valence-band top, the formation energy is 1.44 eV at a charge of −1. By these runs that charge is never stable, and in a larger cell the defect may not keep it.", "The remaining notes are on the crystal's structure and ground state.", "In r²SCAN+rVV10, a gap as narrow as this crystal's is often half the real one, or less."]}, "run_times": {"this_property": ["Our DFT code, r²SCAN single point (12 atoms, 36 k-points): 15 s on 4 vCPUs (AMD EPYC).", "Our DFT code, r²SCAN single point (12 atoms, 120 k-points): 14 s on 16 vCPUs (AMD EPYC).", "Our DFT code, r²SCAN single point with band energies, 3 runs (12 atoms, 72 k-points): from 12 s (bands at 30 k-points) to 35 s (bands at 204 k-points) on 16 vCPUs (AMD EPYC), summing to 64 s.", "Our DFT code, HSE06 single point with band energies (12 atoms, 48 k-points, bands at 5 k-points): 3.3 min on 32 vCPUs (AMD EPYC).", "Our DFT code, HSE06 single point (12 atoms, 48 k-points): 2.1 min on 32 vCPUs (AMD EPYC).", "Our DFT code, r²SCAN single point with band energies (12 atoms, 60 k-points, bands at 4 k-points): 28 s on 4 vCPUs (AMD EPYC).", "Our DFT code, r²SCAN DFPT permittivity and Born charges with their ground state (12 atoms, 36 k-points): 7.5 min on 16 vCPUs (AMD EPYC).", "Our DFT code, r²SCAN DFPT Γ-point phonons with their ground state (12 atoms, 36 k-points): 67 s on 16 vCPUs (AMD EPYC).", "pydefect, finite-size charge corrections, 17 runs: 2 to 4 s each on 4 vCPUs, summing to 43 s.", "Its runs, timed or not, include those on the perfect crystal, and any on an element, but not those behind its hull of competing phases."]}}